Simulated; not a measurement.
{"formula": "CrFeSi2", "space_group": "P2_1", "property": "band gap", "method": {"name": "HSE06, without phonons or spin–orbit coupling", "program": "dft", "known_error": "In our tests HSE06 closed several narrow gaps, of up to 0.3 eV, and an optical one of 0.75 eV. A zero can also be false where the real crystal has a lower symmetry."}, "notes": ["The remaining notes are on the crystal's structure and ground state.", "r²SCAN puts the magnetic metals Cr, Fe and Co too low in energy beside many of their compounds, so one that has been made can seem unstable, most of all where that element is among its competing phases.", "r²SCAN can give a metal moments that are too large, or that the real one lacks, and can choose the wrong order."], "caution": "Some of these results are doubtful; see the notes after them.", "structure": {"cell": {"a": 4.489, "b": 4.58, "c": 4.513, "beta": 90.64}, "sites": [["Cr", "2a", 0.1421, 0, 0.106], ["Fe", "2a", 0.3618, 0.7258, 0.6204], ["Si", "2a", 0.1612, 0.207, 0.5946], ["Si", "2a", 0.3386, 0.5131, 0.1053]], "relaxed_in": "r²SCAN", "starting_structure": "a calculated one from the Materials Project"}, "values": {"band_gap_eV": 0.0}, "ground_state": {"method": "r²SCAN", "program": "dft", "energy_above_hull_meV_per_atom": 47, "band_gap_eV": 0.0, "magnetic_order": "antiferromagnetic", "kind_of_order_is_decided_in_this_method": false}, "notes_on_the_results": {"notes": ["The valence and conduction bands overlap, by at least 0.27 eV.", "The moments change markedly in HSE06: one on Fe is 2.17 μB, against 1.15 μB in r²SCAN.", "In a metal a hybrid usually overstates the moments of d electrons, so the larger moment needn't be the right one.", "The remaining notes are on the crystal's structure and ground state.", "The magnetic order is undecided, since the lowest states are too close to rank with confidence."]}, "run_times": {"this_property": ["HSE06 single point with band energies (16 atoms, 72 k-points, bands at 9 k-points, spin-polarised): 1.7 min on 16 vCPUs (AMD EPYC).", "HSE06 single point (16 atoms, 72 k-points, spin-polarised): 48 s on 16 vCPUs (AMD EPYC).", "Together these used 40 vCPU-minutes."]}}